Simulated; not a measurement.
{"fragment": "CH2N", "formula": "CH2N", "face": "NbSi₂(10-12)", "about": "Part of a network of reactions for the thermal atomic layer deposition of NbSi2 on itself. The slab was cut from the crystal at rev-vdW-DF2's lattice (a = 4.810, c = 6.607 Å), and is 7.6 Å thick, with its lowest 52% of atoms held and Si outermost. In rev-vdW-DF2 it had the lowest surface energy, by only 1 to 3%, of 24 endings of 6 low-index faces that aren't polar, each in its smallest cell, at chemical potentials midway between those of the film's equilibria with its two neighbouring solids. In rev-vdW-DF2's tests of this slab with Cl, CO and an adatom, a finer k-mesh than the energies' moved an energy of adsorption by up to 0.006 eV (0.5%), a wider cell (where the site was the same) by 0.01 eV (1.0%), and more held layers by 0.03 eV (2.5%), where the percentages are of those energies' mean size.", "method": "Plane-wave PAW DFT. rev-vdW-DF2 made the structures and vibrations, from starts that learned potentials proposed, and r²SCAN+rVV10, optB88-vdW and RPBE are single points on those structures. optB88-vdW is close kin to rev-vdW-DF2, so their agreement shows little, and RPBE has no dispersion, so it binds large fragments too weakly. A star marks what is adsorbed. Each fragment is alone in its cell on a clean face, where a film that grows is crowded and rough. Energies are electronic, with no zero-point energy unless they say so. The slab is Nb27Si60, with its lowest 45 atoms held, in a cell of 1.53 nm² by 22.5 Å, with a dipole correction. Its k-mesh is 2×2 shifted for structures and 3×3 shifted for energies, which are extrapolated from a Gaussian smearing of 0.2 eV. Each energy had a search for lower electronic states. rev-vdW-DF2's also tested for a magnet, and the other methods have spin only where it found one. Free molecules and solids were relaxed in rev-vdW-DF2 too, in cells and meshes of their own, and each method has one cutoff for them and the slab. Atoms count as bonded within 1.22 times the sum of their covalent radii plus 0.1 Å, and hollows of different stacking aren't told apart. Wavenumbers are with the slab held still, so by the reduced mass the stretch of a bond to one of its atoms is too low, by up to about half where that atom is much the lighter.", "search": "The learned potential PET-MAD relaxed 40 starts, which were made by docking it at random sites. It then tried 16 changes to the lowest. Another learned potential relaxed 96 more starts. DFT relaxed 5 of the proposed structures.", "known_errors": ["Against 9 binding energies of H, O and small molecules on Ru, Rh and Ir, derived from measurements, the mean absolute error was 0.33 eV (29% of the mean size) in rev-vdW-DF2, 0.49 (43%) in r²SCAN+rVV10, 0.33 (29%) in optB88-vdW and 0.29 (25%) in RPBE. In rev-vdW-DF2, all of them were too strong. RPBE's error is mostly that of NH₃ and two alkanes, which it binds too weakly or not at all. In rev-vdW-DF2, 7 differences between them of over 0.2 eV (0.61 on average) were 25% off, and 100% had the right sign. So rev-vdW-DF2 missed our pass mark (0.2 eV and 25%, with differences under 50% off and 85% right in sign). Trends between faces are barely tested. No measured case had a halogen, a precursor or a large ligand, or was on Mo or a compound.", "A random 75 early fragments were searched again, about three times as hard and from another seed. In rev-vdW-DF2 that found a state over 0.1 eV lower (3% of a mean formation energy) in 6 of them, by at most 0.8 eV. The larger ones among them had had about 50 to 65 starts on PET-MAD, where later ones have 112."], "first_starts_that_became_something_else_on_PET-MAD": {"HCN* + H*": 3}, "formation_energy_eV": {"reaction": "CH4(g) + NH3(g) → CH2N* + 2.5 H2(g)", "rev-vdW-DF2": 0.51, "r²SCAN+rVV10": 0.75, "optB88-vdW": 0.44, "RPBE": 1.42, "range": "0.98 eV, 126% of their mean size (0.31 eV without RPBE)", "signs": "agree"}, "in_rev-vdW-DF2": {"bonded": "C to 1 Nb; N to 2 Nb and 1 Si", "bonds_to_the_slab_Å": {"C1–Nb(s)": [2.37], "N4–Si(s)": [1.79], "N4–Nb(s)": [2.2, 2.22]}, "own_bonds_Å": {"C1–H2": 1.1, "C1–H3": 1.1, "C1–N4": 1.39}, "bader_charge_e": -1.34, "bader_charges_e": {"C1": 0.21, "H2": 0.03, "H3": 0.04, "N4": -1.62}, "work_function_eV": {"clean": 4.98, "with_it": 4.76}, "d_band_centre_of_the_bonded_atoms_when_clean_eV": 0.6, "largest_move_of_a_slab_atom_Å": 0.77, "wavenumbers_cm-1": "183 286 350 361 499 653 881 1109 1200 1422 2962 3050", "poses_and_their_eV_above_it_on_the_structures_mesh": [["C to 1 Nb; N to 2 Nb and 1 Si", 0.0], ["C to 1 Si; N to 1 Nb and 2 Si", 0.16], ["C to 1 Si; N to 2 Nb", 0.23], ["C to 1 Nb; N to 2 Nb and 1 Si", 0.23], ["C to 1 Si; N to 1 Nb and 2 Si", 0.54]], "structure_Å": "C1 0.00 0.00 0.93; H2 -0.14 1.04 1.24; H3 0.38 -0.67 1.71; N4 -0.91 -0.51 0.03; Nb(s) 0.97 -0.58 -1.14; Nb(s) -2.03 0.55 -1.55; Si(s) -2.10 -1.85 -0.12"}, "notes_on_the_results": {"doubts": ["It moves an atom of the slab by 0.77 Å, so it doesn't simply lie on the face as that was cut."]}, "run_times": ["a search for a fragment's poses with the learned potential PET-MAD (91 atoms): 229 s on 16 vCPUs (Intel Xeon).", "relaxations with a learned potential, and not DFT (91 atoms): 14 s on one shared H100.", "rev-vdW-DF2 relaxation of a slab, 6 runs (87 to 91 atoms): 33 to 269 s each on 16 vCPUs (AMD EPYC, Intel Xeon).", "rev-vdW-DF2 single point on a slab, with a search for lower electronic states, 3 runs (87 to 91 atoms): 16 to 345 s each on 16 vCPUs (AMD EPYC, Intel Xeon).", "r²SCAN+rVV10 single point on a slab, with a search for lower electronic states, 2 runs (87 to 91 atoms): 126 to 182 s each on 16 vCPUs (AMD EPYC, Intel Xeon).", "optB88-vdW single point on a slab, with a search for lower electronic states, 2 runs (87 to 91 atoms): 36 to 51 s each on 16 vCPUs (AMD EPYC).", "RPBE single point on a slab, with a search for lower electronic states, 2 runs (87 to 91 atoms): 31 to 57 s each on 16 vCPUs (AMD EPYC).", "rev-vdW-DF2 force constants of an adsorbate by finite differences in the DFT code (91 atoms): 266 s on 16 vCPUs (AMD EPYC)."]}